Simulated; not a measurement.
{"formula": "BaGeS3", "space_group": "P2_1/c", "property": "orbital make-up of the electronic states", "method": {"name": "r²SCAN+rVV10, with Löwdin's projections of the states", "program": "our DFT code", "known_error": "In our tests on 61 crystals, our DFT code and VASP agreed within 0.05 eV on a centre and 1 point on a share nine times in ten, but another choice of orbitals often changes a share by 10 to 60% of itself, and typically moves a centre by 0.1 eV, or by 0.3 for an early metal's d and 0.7 for a metal's p."}, "notes": ["Our DFT code projects the states on free atoms' orbitals, made orthogonal by Löwdin's method, and our own script averages over energy, so counts and shares are approximate.", "A shell's centre is the mean energy of the middle 80% of its filled states, over all its element's atoms, and its marks are the means around their 10% and 90% points. Its count includes its share of the bonds, so a formally empty shell has one too.", "Energies are from the valence-band top, and states are counted down to −17 eV. A shell may have gaps between its marks, so its centre is a mean and needn't be a level. Weight in a distant band can pull a mark far out, and the centre too.", "The shares of the highest filled and the lowest empty state are means over any states that are degenerate with them. Those within 0.3 eV can differ, since a flatter band nearby can outweigh that state.", "The rest of the states lies in shells that aren't named, such as most elements' outer s, or in no orbital, as between the atoms. Most metals' empty p shells aren't projected on, so their neighbours' counts and shares take in part of that weight.", "The empty d shell of Ba is projected on for the shares, and not for the counts.", "The d shell of Ba is wide enough to take in part of the neighbours' states, so its weight in the filled states can be too high.", "These states are calculated without spin–orbit coupling, which would split Ba 5p.", "The remaining notes are on the crystal's structure and ground state.", "A crystal with this formula and space group has been made, but this one began from another, predicted structure, and needn't have the same arrangement of atoms.", "The gap in r²SCAN+rVV10 is typically 20 to 30% too narrow, by our tests."], "caution": "The crystal's structure or ground state is in some doubt; see the notes after the results.", "values": {"filled_shells": {"Ba 5p": {"electrons_per_atom": 6.0, "centre_eV": -12.32, "lower_mark_eV": -13.0, "upper_mark_eV": -11.7}, "Ge 4s": {"electrons_per_atom": 1.2, "centre_eV": -9.88, "lower_mark_eV": -14.7, "upper_mark_eV": -5.9}, "Ge 4p": {"electrons_per_atom": 2.2, "centre_eV": null, "lower_mark_eV": null, "upper_mark_eV": -2.3}, "S 3p": {"electrons_per_atom": 4.8, "centre_eV": -2.11, "lower_mark_eV": -5.3, "upper_mark_eV": -0.5}}, "shares_within_0.3_eV_of_the_valence_band_top_percent": {"S 3p": 92, "Ba 5d": 4, "Ge 4p": 1, "the rest": 3}, "shares_within_0.3_eV_of_the_conduction_band_bottom_percent": {"S 3p": 42, "Ge 4s": 30, "Ba 5d": 12, "Ge 4p": 7, "the rest": 9}, "shares_of_the_highest_filled_state_percent": {"S 3p": 93, "Ba 5d": 3, "Ge 4p": 1, "the rest": 3}, "shares_of_the_lowest_empty_state_percent": {"S 3p": 37, "Ge 4s": 31, "Ba 5d": 16, "Ge 4p": 6, "the rest": 10}}, "structure": {"cell": {"a": 6.077, "b": 6.86, "c": 12.08, "beta": 98.88}, "sites": [["Ba", "4e", 0.1251, 0.1669, 0.1533], ["Ge", "4e", 0.4254, 0.6761, 0.0701], ["S", "4e", 0.0845, 0.7017, 0.1031], ["S", "4e", 0.3782, 0.078, 0.8598], ["S", "4e", 0.4207, 0.6221, 0.8825]], "relaxed_in": "r²SCAN+rVV10", "starting_structure": "a calculated one from the Alexandria database"}, "ground_state": {"method": "r²SCAN+rVV10", "program": "our DFT code", "energy_above_hull_meV_per_atom": 37, "magnetic_order": "none"}, "notes_on_the_results": {"notes": ["Part of Ge 4p lies far down, among the s bands, which pull its lower mark down to −13.0 eV, and can pull its centre too, which comes out at −6.29 eV, so neither is given as a value.", "The highest energy at which Ba 5p holds most of the states is −11.89 eV, with no empty range between that and the next filled states.", "The remaining notes are on the crystal's structure and ground state.", "The crystal's relaxation moved far from the starting structure.", "The crystal lies 37 meV per atom above another structure of this formula, one from the Materials Project in space group P2_1/c too but with its atoms arranged differently."]}, "run_times": {"this_property": ["Our DFT code, r²SCAN+rVV10 single point with density of states, 2 runs (20 atoms, 48 k-points, 360-point k-mesh for the density of states): 36 to 62 s each on 16 vCPUs (AMD EPYC).", "Of these, the runs added for the analysis of the shells (methods run: r²SCAN+rVV10) used 9.6 vCPU-minutes.", "Of these, the runs added for the analysis of the band edges (methods run: r²SCAN+rVV10) used 17 vCPU-minutes.", "A calculation may also rest on runs that weren't added for it."]}}